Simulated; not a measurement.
{"formula": "Th", "space_group": "Fm-3m", "property": "phonon-limited electrical resistivity", "method": {"name": "Harmonic phonons and their coupling to the electrons by linear response in r²SCAN, without spin–orbit coupling, and then the Boltzmann equation, whose result our own script scales to the converged plasma energy", "program": "dft", "known_error": "In our tests it gave 0.8 to 1.4 times the measured resistivities of 15 elements, and over twice that of Cd."}, "notes": ["The mesh of phonons stands for a supercell 14 Å wide. The electrons' smearing of 0.4 eV, with which the phonons were calculated, can hide a weak charge-density wave. For the sums over the Fermi surface, the phonons and their coupling were interpolated onto a much denser mesh.", "The wire is a square one along an edge of the cubic cell, whose walls scatter every electron diffusely. Wires in other directions may differ: in our two tests on cubic metals, they gave up to 7% more in NiAl, and about twice as much in ReO₃.", "The mean free path isn't scaled to the converged plasma energy, and its convergence with the mesh for the Fermi surface wasn't checked. With an eighth of the points on the mesh for the Fermi surface, the resistivity comes out within 1%, and the wire's differs by under 1%. The full mesh's density of states is within 3% of the converged one. The phonons' own mesh wasn't refined.", "Spin–orbit coupling is left out, which may matter with Th.", "In our tests on 20 superconductors, λ in r²SCAN was typically 1.5 times the value inferred from experiment."], "values": {"resistivity_300K_microohm_cm": 13, "resistivity_rise_300K_percent_per_K": 0.34, "resistivity_77K_microohm_cm": 2.8, "resistivity_of_8nm_wire_along_best_of_three_axes_300K_microohm_cm": 21, "current_weighted_mean_free_path_300K_nm": 6.0, "drude_lifetime_300K_fs": 7.4, "electronic_thermal_conductivity_by_wiedemann_franz_300K_W_per_m_K": 58, "plasma_energy_eV": 7.3, "root_mean_square_fermi_speed_1e6_m_per_s": 0.73, "states_of_both_spins_at_fermi_level_per_eV_per_atom": 1.2, "electron_phonon_coupling_lambda": 0.62, "transport_electron_phonon_coupling": 0.56, "phonon_energy_below_which_half_of_the_transport_coupling_lies_meV": 8.3, "phonon_energy_below_which_half_of_the_resistivity_at_77K_lies_meV": 8.1}, "measured": ["The measured resistivity is 15.4 μΩ cm, at 295 K (quoted by Wikipedia).", "A measured resistivity includes scattering by defects, and in a magnet by spins.", "Measured: resistivity 13 μΩ cm (fcc, approximate).", "Measured: resistivity 15.3 μΩ cm.", "Measured: resistivity 15.2 μΩ cm (293 K)."], "structure": {"cell": {"a": 5.04}, "sites": [["Th", "4a", 0, 0, 0]], "relaxed_in": "r²SCAN", "starting_structure": "a measured one from the Crystallography Open Database"}, "ground_state": {"method": "r²SCAN", "program": "dft", "energy_above_hull_meV_per_atom": 0, "magnetic_order": "none"}, "notes_on_the_results": {"notes": ["In μΩ cm, the resistivity is 1207 times the transport coupling, λ_tr, over the square of the plasma energy in eV, times 0.99 for how fully 300 K excites the phonons, and times 0.99 for the rest: the current favours the states that scatter least, and the bands change within kT of the Fermi level. The rise with temperature and the value at 77 K are by Ziman's formula, which at 77 K lay 10 to 80% above the full Boltzmann equation in our tests."]}, "run_times": {"this_property": ["r²SCAN single point (1 atom, 7×7×7 k-mesh): 2 s on 4 vCPUs (AMD EPYC 9R45).", "r²SCAN relaxation (1 atom, 14×14×14 k-mesh, 2 steps): 5 s on 4 vCPUs (Intel Xeon 6975P-C).", "r²SCAN relaxation (1 atom, 19×19×19 k-mesh, 2 steps): 6 s on 4 vCPUs (Intel Xeon 6975P-C).", "r²SCAN DFPT electron–phonon coupling with its ground state, Boltzmann resistivity and Eliashberg equations (1 atom, 12×12×12 k-mesh, 4×4×4 q-mesh, 34×34×34 fine k- and q-mesh): 55 s on 16 vCPUs (Intel Xeon).", "Together these used 16 vCPU-minutes."]}}